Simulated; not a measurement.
{"formula": "C6H4AgNO2", "space_group": "P2_1/c", "property": "orbital make-up of the electronic states", "method": {"name": "r²SCAN+rVV10, with Löwdin's projections of the states", "program": "our DFT code", "known_error": "In our tests on 61 crystals, our DFT code and VASP agreed within 0.05 eV on a centre and 1 point on a share nine times in ten, but another choice of orbitals often changes a share by 10 to 60% of itself, and typically moves a centre by 0.1 eV, or by 0.3 for an early metal's d and 0.7 for a metal's p."}, "notes": ["Our DFT code projects the states on free atoms' orbitals, made orthogonal by Löwdin's method, and our own script averages over energy, so counts and shares are approximate.", "A shell's centre is the mean energy of the middle 80% of its filled states, over all its element's atoms, and its marks are the means around their 10% and 90% points. Its count includes its share of the bonds, so a formally empty shell has one too.", "Energies are from the valence-band top, and states are counted down to −12 eV. A shell may have gaps between its marks, so its centre is a mean and needn't be a level. Weight in a distant band can pull a mark far out, and the centre too.", "The shares of the highest filled and the lowest empty state are means over any states that are degenerate with them. Those within 0.3 eV can differ, since a flatter band nearby can outweigh that state.", "The rest of the states lies in shells that aren't named, such as most elements' outer s, or in no orbital, as between the atoms. Most metals' empty p shells aren't projected on, so their neighbours' counts and shares take in part of that weight.", "The remaining notes are on the crystal's structure and ground state.", "r²SCAN+rVV10 puts Cu's and Ag's filled d levels too high, so such a compound's gap is typically 0.6 to 1.1 eV too narrow, and can close."], "caution": "Some of these results are doubtful; see the notes after them.", "structure": {"cell": {"a": 3.553, "b": 10.908, "c": 14.202, "beta": 91.43}, "sites": [["Ag", "4e", 0.1522, 0.016, 0.4007], ["C", "4e", 0.1415, 0.5263, 0.3104], ["C", "4e", 0.2732, 0.6977, 0.2219], ["C", "4e", 0.2815, 0.5809, 0.3919], ["C", "4e", 0.4204, 0.2373, 0.5255], ["C", "4e", 0.4118, 0.7412, 0.8008], ["C", "4e", 0.4182, 0.7001, 0.3878], ["O", "4e", 0.2775, 0.2002, 0.9616], ["O", "4e", 0.4367, 0.1195, 0.5264], ["N", "4e", 0.1367, 0.5829, 0.2264], ["H", "4e", 0.0304, 0.0662, 0.8126], ["H", "4e", 0.2691, 0.7402, 0.1529], ["H", "4e", 0.2786, 0.5306, 0.4574], ["H", "4e", 0.4793, 0.1488, 0.7057]], "relaxed_in": "r²SCAN+rVV10", "starting_structure": "a measured one from the Crystallography Open Database"}, "values": {"filled_shells": {"Ag 4d": {"electrons_per_atom": 9.9, "centre_eV": -1.76, "lower_mark_eV": -3.4, "upper_mark_eV": -0.5}, "C 2p": {"electrons_per_atom": 2.7, "centre_eV": -5.62, "lower_mark_eV": -10.6, "upper_mark_eV": -1.8}, "O 2p": {"electrons_per_atom": 4.7, "centre_eV": -3.37, "lower_mark_eV": -7.2, "upper_mark_eV": -0.6}, "N 2p": {"electrons_per_atom": 3.6, "centre_eV": -5.12, "lower_mark_eV": -10.2, "upper_mark_eV": -1.3}, "H 1s": {"electrons_per_atom": 0.7, "centre_eV": -6.41, "lower_mark_eV": -10.6, "upper_mark_eV": -3.7}}, "shares_within_0.3_eV_of_the_valence_band_top_percent": {"Ag 4d": 45, "O 2p": 42, "N 2p": 4, "C 2p": 4, "the rest": 5}, "shares_within_0.3_eV_of_the_conduction_band_bottom_percent": {"C 2p": 61, "N 2p": 20, "O 2p": 11, "Ag 4d": 1, "H 1s": 1, "the rest": 7}, "shares_of_the_highest_filled_state_percent": {"O 2p": 47, "Ag 4d": 44, "C 2p": 3, "N 2p": 2, "the rest": 4}, "shares_of_the_lowest_empty_state_percent": {"C 2p": 58, "N 2p": 18, "O 2p": 13, "H 1s": 1, "the rest": 9}}, "ground_state": {"method": "r²SCAN+rVV10", "program": "our DFT code", "energy_above_hull_meV_per_atom": 268, "magnetic_order": "none"}, "notes_on_the_results": {"notes": ["What a shell has below the lowest energy that is counted, as in the 2s bands of N, O and F, is left out, so its count can be short. That limit may run through a band here, so the marks and centres of C 2p, N 2p and H 1s may depend on it."]}, "run_times": {"this_property": ["Our DFT code, r²SCAN+rVV10 single point with density of states (56 atoms, 63 k-points, 320-point k-mesh for the density of states): 1.8 min on 16 vCPUs (AMD EPYC)."]}}